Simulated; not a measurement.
{"formula": "TlBi2O4Br", "space_group": "P4/mmm", "property": "spin–orbit splittings at the band edges", "method": {"name": "r²SCAN with spin–orbit coupling", "program": "dft", "known_error": "In our tests on 11 semiconductors with no atom heavier than tellurium, r²SCAN's split-off energies were typically 5% under the measured ones (in Carrier and Wei, arXiv:cond-mat/0403409), while its gaps are usually too narrow, and its spin splittings have had only one test against measurement (Sakano et al., arXiv:1205.3005)."}, "notes": ["The bands, and so the gap, were made self-consistent with spin–orbit coupling, with no atom moved.", "The crystal has an inversion, which with time reversal keeps every level twofold, so no band's spins are split.", "The remaining notes are on the crystal's structure and ground state.", "The gap in r²SCAN is typically 20 to 30% too narrow, by our tests.", "With spin–orbit coupling a gap in r²SCAN is usually too narrow, so it needn't be nearer the real one than the gap without."], "structure": {"cell": {"a": 3.88, "c": 9.307}, "sites": [["Tl", "1a", 0, 0, 0], ["Bi", "2h", 0.5, 0.5, 0.2678], ["Br", "1b", 0, 0, 0.5], ["O", "4i", 0, 0.5, 0.1498]], "relaxed_in": "r²SCAN", "starting_structure": "a calculated one, made by putting other elements into a structure from the Materials Project or the Crystallography Open Database and relaxing it with the learned potential PET-OMat"}, "values": {"r²SCAN_gap_without_the_coupling_eV": 1.77, "r²SCAN_gap_with_the_coupling_eV": 1.59, "valence_top_at": "R", "conduction_bottom_at": "Γ", "valence_spin_splitting_meV": 0, "valence_spin_splitting_coefficient_α_eV_Å": 0, "conduction_spin_splitting_meV": 0, "conduction_spin_splitting_coefficient_α_eV_Å": 0}, "ground_state": {"method": "r²SCAN", "program": "dft", "energy_above_hull_meV_per_atom": 0, "magnetic_order": "none"}, "notes_on_the_results": {"notes": ["Without the coupling, neither edge is a threefold level that lies clear of the other bands, so no split-off energy is given."]}, "run_times": {"this_property": ["r²SCAN+SOC single point with band energies (8 atoms, 72 k-points, with a search for the band edges over many further k-points): 7 s on 16 vCPUs (AMD EPYC)."]}}